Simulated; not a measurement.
{"material": "amorphous Sb₄₈Ga₈Te₄₄", "nominal_atomic_percent": {"Ga": 8.0, "Sb": 48.0, "Te": 44.0}, "how_its_cells_were_made": "A learned potential (a NEP) cooled 6 melts of about 100 atoms (starting temperature 1200 K) at 0.7 K/ps, under 0.3 GPa, and another, PET-MAD, annealed them. VASP, in r²SCAN+rVV10 without spin, then relaxed each glass's atoms and volume at 0 K. The melts were cooled under a load, which was chosen to bring six trial glasses near their measured densities. So fast a quench leaves more disorder than a real glass has, and the composition may really crystallise or unmix.", "cell": "Number 3 of 6. One cell's values scatter about the glass's.", "atoms_in_the_cell": {"Ga": 8, "Sb": 48, "Te": 44}, "structure": {"method": "A learned potential's quench, last relaxed in r²SCAN+rVV10 by our DFT code.", "cubic_cell_side_angstrom": 15.053, "positions_angstrom": {"Ga": [[5.22, 1.56, 0.29], [12.57, 6.37, 7.49], [3.11, 4.93, 13.72], [1.98, 13.83, 9.43], [14.24, 14.58, 4.4], [2.59, 0.97, 12.64], [1.14, 1.6, 6.34], [7.66, 1.87, 6.11]], "Sb": [[11.35, 6.24, 1.38], [3.87, 10.22, 10.54], [4.57, 9.97, 3.28], [10.57, 9.43, 0.2], [5.38, 7.7, 6.73], [11.61, 12.51, 2.79], [7.29, 10.94, 8.5], [14.2, 3.91, 3.98], [13.23, 0.45, 13.27], [7.86, 9.43, 1.45], [12.79, 14.53, 8.23], [5.78, 13.87, 12.15], [6.95, 7.76, 14.35], [1.44, 6.28, 6.09], [14.83, 9.05, 9.28], [9.16, 4.23, 15.01], [2.97, 8.67, 8.2], [8.64, 4.9, 8.16], [4.87, 1.25, 8.17], [10.42, 13.56, 6.75], [14.16, 3.28, 14.67], [13.08, 12.47, 13.49], [7.92, 13.98, 8.3], [0.88, 8.29, 13.02], [9.2, 7.67, 7.97], [10.37, 0.51, 13.52], [13.43, 2.14, 10.9], [9.1, 9.94, 11.72], [5.25, 5.3, 1.47], [9.28, 9.37, 5.21], [3.78, 12.58, 0.19], [4.71, 4.2, 7.7], [8.1, 3.2, 2.53], [2.79, 6.22, 9.84], [7.34, 8.49, 9.99], [10.93, 2.04, 0.88], [11.45, 3.97, 3.16], [1.14, 10.59, 11.4], [1.12, 9.32, 0.74], [2.86, 12.55, 5.89], [12.17, 7.57, 4.04], [15.01, 6.39, 10.48], [0.53, 2.36, 1.99], [6.53, 10.21, 5.85], [9.43, 2.93, 12.32], [14.94, 6.62, 3.55], [8.99, 0.49, 2.48], [12.23, 9.57, 10.54]], "Te": [[3.83, 7.08, 12.33], [10.89, 5.4, 5.67], [7.76, 1.67, 8.79], [8.44, 7.33, 3.25], [2.01, 10.27, 4.51], [11.17, 1.39, 9.51], [13.21, 8.74, 6.63], [6.88, 4.4, 5.81], [9.04, 11.85, 3.72], [5.73, 0.26, 5.54], [6.38, 4.98, 9.91], [10.0, 1.25, 5.07], [9.25, 7.23, 12.79], [1.0, 12.13, 0.58], [11.07, 6.38, 9.69], [1.83, 1.35, 8.81], [10.16, 10.91, 8.01], [13.69, 0.19, 1.94], [13.08, 8.97, 13.15], [7.01, 14.85, 14.74], [4.91, 1.47, 11.46], [5.24, 2.71, 2.72], [2.38, 3.69, 5.28], [13.52, 1.43, 6.17], [1.25, 13.92, 11.92], [5.53, 3.84, 13.96], [13.25, 12.3, 5.13], [1.27, 3.38, 12.61], [11.96, 4.19, 12.23], [1.86, 14.88, 4.44], [14.62, 4.85, 8.05], [10.39, 12.22, 14.58], [2.46, 5.49, 1.12], [12.69, 10.0, 2.07], [4.46, 12.77, 9.33], [4.03, 6.96, 4.33], [2.83, 0.43, 0.18], [4.9, 12.81, 2.77], [3.92, 9.41, 0.52], [12.34, 12.44, 10.81], [14.02, 6.09, 0.33], [8.43, 13.53, 11.1], [6.75, 10.43, 13.31], [0.73, 12.27, 7.74]]}}, "density": {"method": "The volume that VASP's r²SCAN+rVV10 gave after the learned potential's quench.", "known_error": "It was about 4% under the measured density in 32 chalcogenide glasses and films.", "g_per_cm3": 5.85}, "thermal_conductivity": {"method": "Calculated by the harmonic theory of Allen and Feldman, in r²SCAN+rVV10 without spin, by our plane-wave PAW DFT code. That relaxed the cell's atoms again at its volume, to 0.003 eV/Å, and found its force constants by perturbation theory, at 420 eV and Γ. They were interpolated to 4×4×4 wavevectors. The long-ranged forces of the Born charges are left out in this cell, where the filled and empty levels at that k-point, which may be a defect's, lie within 0.5 eV, and the levels there are smeared by 0.05 eV. A mode's diffusivity sums its couplings to the others by the heat flux, and we gave that sum's delta function a Gaussian's standard deviation of 0.28 meV, which is four spacings of the lower half of the modes. The modes have Bose–Einstein statistics, and the structure is frozen at every temperature. Anharmonicity, the long free paths of sound waves, any electrons' heat and a film's interfaces are left out.", "known_error": "It usually reads low, and it failed its check on changes. For about 35 chalcogenide glasses and films at room temperature, it gave a median of about 0.75 of the measured value, and 0.6 to 1.15 for eight in ten. Most bulk selenides read about 0.7, as did Ge₂Sb₂Te₅, the best-measured film, while one laboratory's films and two Te-rich glasses mostly read high. It followed the changes among bulk Ge–Ga–Se glasses, but among like tellurides it did worse than assuming none. Other temperatures are unchecked, and many such glasses soften or crystallise below 600 K.", "cautions": ["Some of these results are doubtful; see the notes after them."], "at_300_k_w_per_m_k": 0.146, "along_x_y_and_z_at_300_k_w_per_m_k": [0.136, 0.144, 0.16], "by_temperature_w_per_m_k": {"100 K": 0.138, "150 K": 0.143, "200 K": 0.145, "250 K": 0.146, "300 K": 0.146, "400 K": 0.147, "500 K": 0.147, "600 K": 0.147}, "notes_on_the_results": {"cautions": ["In this cell, some interpolated modes away from Γ are imaginary, and are left out."]}}, "run_times": ["r²SCAN+rVV10 relaxation, perturbation theory and Allen–Feldman sums in our DFT code (100 atoms): 4,390 s on 16 vCPUs (AMD EPYC)."]}